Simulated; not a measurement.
{"defect": "a vacancy of O", "place": "1.8 Å from the electrode's outer plane at interface 1", "stack": "amorphous HfO₂ between Ti₃AlC(001) electrodes", "series": ["A vacancy of O, in a stack of amorphous HfO₂ between Ti₃AlC(001) electrodes, by its depth", "A vacancy of O at the interface, for amorphous HfO₂ between electrodes, by the electrode"], "model": "The clean cell has 285 atoms and an area of 139 Å², with sides of 11.8 and 11.8 Å. It repeats the electrode and the oxide with no vacuum, so it's a shorted capacitor with two interfaces, whose outer planes of metal are 18.5 Å apart. The electrode is 5 atomic planes of cubic antiperovskite Ti₃AlC(001), ending in its planes of Ti and Al, as a stand-in for TiAlC. It has r²SCAN's lattice. The oxide has its exact formula, with no further oxygen for the electrode. So thin a glass lies partly in layers along the electrodes. The learned potential PET-MAD melted the oxide and cooled it over 19 ps to its bulk's density, with springs that kept the electrode whole and the layers from mixing. r²SCAN took the lowest of 3 such stacks, tried 14 local disturbances on it (none of the last round lowered it by over 0.06 eV), and relaxed its atoms and period. It is one model, and a real interface has many structures. A barrier comes from a straight line through the oxide's inner potentials, extended towards the metal, though in a glass they can bend. ", "method": "Plane-wave PAW DFT, with waves that fade out about a cutoff of 510 eV and end at 561, a shifted 2×2×1 k-mesh and 0.2 eV of Gaussian smearing, extrapolated to none. The meta-GGA r²SCAN relaxed all the atoms. The screened hybrid HSE06, the meta-GGA LAK and the GGA PBEsol are single points on its structures. Each functional's last run had a search for lower electronic states, and a free spin unless a note says otherwise. A hybrid gives the oxide the widest gap of these, and is the least suited to the metal. The learned potential PET-MAD relaxed 10 starts at this site. r²SCAN relaxed 3 of the resulting forms. Before r²SCAN's lowest form was chosen, another learned potential relaxed 64 distortions of the best so far, which gave no new form to try. The lattice is the clean stack's. Every formation energy includes r²SCAN's step to a 4×4×1 mesh, which is +0.01 eV. The oxide's band edges are its bulk's in the same functional, lined up by the potential at its inner atoms. A glass's lie in the tails of its bands. The cell is neutral, so any charge on the defect comes from the electrodes, whose Fermi level sets it. Every value is for this cell's 7.2 × 10¹³ defects per cm², with no correction to a lone defect. Inside the oxide that density favours smaller charges, lowers a positive defect's levels and raises a negative one's. No value has vibrations or temperature.", "known_errors": "Against 10 measured barriers for electrons, in stacks with stoichiometric interfaces, HSE06 was 1.34 eV off on average (42% of their size), mostly too low. That failed our check, as it did no better between like cases than predicting no change. Against 8 measured barriers for electrons, in stacks with oxidised interfaces, HSE06 was 0.80 eV off on average (25% of their size), mostly too low. That failed our check, as it did no better between like cases than predicting no change. A defect's shift of the barrier had the measured sign in 9 of 9 cases in HSE06, as a median over sites, though 7 of those medians were under 0.1 eV. No formation energy or size of a shift was checked. Where this model's barriers differ from a real gate's, a defect inside the oxide can take another charge there, and its energy differs by about its charge times that. In r²SCAN, doubling the cell's area (at one k-point) lowered the formation energies of charged defects inside the oxide by 0.07 to 0.21 eV in HfO₂ (four cases, averaging 3.5% of their mean size) and by 0.4 to 0.5 eV in SiO₂ (three, 23%). It moved two in amorphous Al₂O₃ by −0.1 and +0.7 eV, the second of which had rebuilt the small cell's glass, and two at an interface by up to 0.06 eV. A harder search, from other random starts, agreed within 0.02 eV in 22 of 23 sampled cases, and lowered one O vacancy in a glass by 1.4 eV (23%). Both used only PET-MAD. Further starts from another learned potential lowered 5 of 50 cases by over 0.1 eV, by a median of 0.4 eV (19%) and up to 4.8, and the method says whether this case had those. No search annealed, so a lower form can still be missed, above all in a glass.", "notes": ["In r²SCAN and PBEsol the oxide's inner atoms hold a little charge at the Fermi level, in the tails of the electrode's states or in states of their own.", "With a free spin HSE06 makes a false magnet of this electrode (0.10 μB on its average atom), so its values here have no spin.", "In LAK the spins of far atoms differ from the clean stack's, which adds noise to that energy."], "conventions": "A formation energy exchanges atoms with O₂ molecules. Edges and peaks count from the Fermi level, and the near atoms' places from the defect, with z rising through the oxide from interface 1 to 2. The barrier runs from the Fermi level to the oxide's conduction edge. The bands' shift fades towards a far electrode because the two are shorted. The barrier's shift follows that of the bands back to the nearer interface, and a positive one raises the electrode's effective work function. A peak is one in the density of Kohn–Sham states on the oxide's atoms near the defect, between −5 and +2.8 eV, and isn't a charge transition level. An orbital of both spins that lay wholly on those atoms would count as two states. The energy of moving this site's O atom elsewhere is the vacancy's formation energy plus that of the O in its new place, in a separate cell with r²SCAN's structure, so the two don't interact. A negative scavenging energy means that the electrode's interior would take it. An O that is added at the interface often takes another's site and pushes that one along it or into the oxide, so its energy depends on this model's structure.", "the_site_in_the_clean_stack_in_r²SCAN": [{"atom": "O237", "bonds_angstrom": ["Al 1.83", "Hf 2.07", "Hf 2.14"], "bader_charge": -1.54}], "formation_energy_eV": {"HSE06": 5.46, "LAK": 5.58, "r²SCAN": 5.65, "PBEsol": 5.31}, "scavenging_energies_eV": {"between the electrode's inner atoms": {"HSE06": 1.24, "LAK": 1.51, "r²SCAN": 1.28, "PBEsol": 0.97}, "in a vacancy of C that the electrode already has": {"HSE06": -0.12, "LAK": 0.12, "r²SCAN": -0.21, "PBEsol": -0.64}}, "moving_its_O_to_the_nearer_interface_eV": {"HSE06": 0.74, "LAK": 0.87, "r²SCAN": 0.73, "PBEsol": 0.56}, "electron_barrier_of_the_clean_interface_eV": {"HSE06": 1.19, "LAK": 0.94, "r²SCAN": 0.91, "PBEsol": 0.75}, "shift_of_that_barrier_eV": {"HSE06": -0.02, "LAK": 0.0, "r²SCAN": -0.01, "PBEsol": -0.01}, "agreement_of_the_functionals": {"formation_energy": "the same sign in all, with a spread of 0.34 eV, or 6% of its mean size", "shift_of_the_barrier": "within 0.02 eV of zero in all, with a spread of 0.02 eV"}, "relaxed_structure": {"r²SCAN": {"bonds_angstrom": {"Al85": {"Ti65": 2.84, "Ti77": 2.9, "Ti63": 2.94, "Ti86": 2.96, "Ti68": 3.02, "Ti84": 3.09, "Ti88": 3.11, "Ti81": 3.13, "Hf137": 3.3}, "Hf154": {"O259": 2.05, "O185": 2.06, "O208": 2.07, "O112": 2.14, "O140": 2.15}, "Hf137": {"O218": 2.03, "O208": 2.06, "O270": 2.07, "O114": 2.19, "O179": 2.2, "O201": 2.38, "Al85": 3.3}}, "distances_across_the_vacancy_angstrom": {"Hf154–Hf137": {"now": 3.44, "clean": 3.28}, "Al85–Hf137": {"now": 3.3, "clean": 3.51}, "Al85–Hf154": {"now": 3.5, "clean": 3.54}}, "largest_move_of_a_host_atom_angstrom": {"within 5 Å": 0.17, "beyond": 0.05}, "near_atoms_angstrom": {"Al85": [0.55, -0.13, -1.56], "Hf137": [-0.75, -1.71, 1.02], "Hf154": [-0.83, 1.72, 1.06], "O208": [-1.28, -0.02, 2.08], "O201": [1.34, -1.05, 1.96], "O218": [-2.52, -1.17, 0.19], "Ti86": [-2.41, -0.25, -1.59], "O185": [0.6, 3.04, 0.37], "O140": [-2.68, 1.68, -0.04], "O259": [0.39, 1.66, 2.71], "O179": [0.72, -3.2, 0.32], "Ti84": [0.67, 2.95, -1.63], "Hf170": [2.61, -2.22, 0.8], "O145": [3.54, -0.42, 0.31], "Ti88": [0.73, -3.24, -1.73], "Hf111": [2.21, 0.44, 3.06], "O106": [2.79, 1.92, 1.86], "O270": [-0.54, -2.47, 2.94], "Ti65": [-0.77, 1.29, -3.64], "Ti81": [3.67, -0.26, -1.66], "Ti77": [-0.72, -1.6, -3.73], "O114": [-1.71, -3.67, 1.21], "O112": [-2.18, 3.02, 2.1], "Ti63": [2.14, 1.29, -3.58], "Ti68": [2.14, -1.58, -3.69]}}}, "electrons": {"HSE06": {"oxide_edges_nearest_the_defect_in_the_clean_stack_eV": {"valence": -4.36, "conduction": 1.19}, "those_edges_as_the_layer_of_defects_shifts_them_eV": {"valence": -4.4, "conduction": 1.16}, "peaks_that_it_adds_in_that_gap": "none found", "bader_electrons_gained_by_the_electrode": 1.03, "bader_charges": {"Al85": -1.17, "Hf154": 2.54, "Hf137": 2.54}, "their_changes_from_the_clean_stack": {"Al85": -1.02, "Hf154": -0.2, "Hf137": -0.21}, "shift_of_the_oxide's_bands_eV_by_distance_from_that_interface": {"4 Å": -0.04, "7 Å": -0.01, "9 Å": -0.01, "12 Å": 0.0, "14 Å": 0.0}}, "LAK": {"oxide_edges_nearest_the_defect_in_the_clean_stack_eV": {"valence": -3.65, "conduction": 0.94}, "those_edges_as_the_layer_of_defects_shifts_them_eV": {"valence": -3.67, "conduction": 0.92}, "peaks_that_it_adds_in_that_gap": "none found", "bader_electrons_gained_by_the_electrode": 1.08, "bader_charges": {"Al85": -1.45, "Hf154": 2.55, "Hf137": 2.56}, "their_changes_from_the_clean_stack": {"Al85": -1.05, "Hf154": -0.19, "Hf137": -0.19}, "spin_on_the_near_atoms_muB": 0.04, "shift_of_the_oxide's_bands_eV_by_distance_from_that_interface": {"4 Å": -0.03, "7 Å": 0.0, "9 Å": 0.0, "12 Å": 0.0, "14 Å": 0.0}}, "r²SCAN": {"oxide_edges_nearest_the_defect_in_the_clean_stack_eV": {"valence": -3.54, "conduction": 0.91}, "those_edges_as_the_layer_of_defects_shifts_them_eV": {"valence": -3.57, "conduction": 0.88}, "peaks_that_it_adds_in_that_gap": "none found", "bader_electrons_gained_by_the_electrode": 1.02, "bader_charges": {"Al85": -1.24, "Hf154": 2.48, "Hf137": 2.49}, "their_changes_from_the_clean_stack": {"Al85": -1.02, "Hf154": -0.21, "Hf137": -0.21}, "spin_on_the_near_atoms_muB": 0.02, "shift_of_the_oxide's_bands_eV_by_distance_from_that_interface": {"4 Å": -0.03, "7 Å": 0.0, "9 Å": 0.0, "12 Å": 0.0, "14 Å": 0.0}}, "PBEsol": {"oxide_edges_nearest_the_defect_in_the_clean_stack_eV": {"valence": -3.14, "conduction": 0.75}, "those_edges_as_the_layer_of_defects_shifts_them_eV": {"valence": -3.17, "conduction": 0.72}, "peaks_that_it_adds_in_that_gap": [{"eV": -1.25, "state": "filled", "states_on_the_near_atoms": 0.4, "mostly_on": ["Hf137", "Hf154", "O201"]}], "bader_electrons_gained_by_the_electrode": 0.95, "bader_charges": {"Al85": -0.97, "Hf154": 2.36, "Hf137": 2.36}, "their_changes_from_the_clean_stack": {"Al85": -0.95, "Hf154": -0.22, "Hf137": -0.22}, "spin_on_the_near_atoms_muB": 0.0, "shift_of_the_oxide's_bands_eV_by_distance_from_that_interface": {"4 Å": -0.03, "7 Å": 0.0, "9 Å": 0.0, "12 Å": 0.0, "14 Å": 0.0}}}, "run_times": ["search of the defect's forms with the learned potential PET-MAD, 5 runs (284 to 286 atoms): 180 to 466 s each on 16 vCPUs (AMD EPYC, Intel Xeon).", "relaxation with r²SCAN (285 atoms): 162 s on 16 vCPUs (AMD EPYC).", "single point with r²SCAN, 7 runs (284 to 286 atoms): 2,310 to 4,754 s each on 32 vCPUs (AMD EPYC, Intel Xeon).", "relaxation with r²SCAN, 18 runs (284 to 286 atoms): 930 to 3,264 s each on 32 vCPUs (AMD EPYC, Intel Xeon).", "relaxations with a learned potential, and not DFT, 5 runs (284 to 286 atoms): 6 to 13 s each on one shared H100.", "single point with r²SCAN, 6 runs (284 to 286 atoms): 103 to 154 s each on one H200.", "single point with HSE06, 7 runs (284 to 286 atoms): 103 to 978 s each on one H200.", "single point with LAK, 6 runs (284 to 286 atoms): 2,694 to 4,637 s each on 32 vCPUs (AMD EPYC, Intel Xeon).", "single point with PBEsol, 6 runs (284 to 286 atoms): 888 to 1,430 s each on 32 vCPUs (AMD EPYC, Intel Xeon).", "survey of an interstitial's places with the learned potential PET-MAD, 2 runs (286 atoms): 98 to 179 s each on 16 vCPUs (AMD EPYC, Intel Xeon)."]}